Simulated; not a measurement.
{"material": "amorphous SiO₂/largely crystalline HfO₂ with an oxide layer of 75% V and 25% Ca", "family": "dipole layers between amorphous silica and largely crystalline hafnia", "design": {"dopant": "Ca", "codopant": "V", "share": 75}, "added_cations_1e14_per_cm2": {"Ca": 1.81, "V": 5.44}, "method": "Learned potentials made this structure. NEP89 quenched the two films, and PET-MAD relaxed them, and then, with every mass set to 25 u, melted the middle of the stack at 5000 K, held it at 3200 K for 4.5 ps, cooled it to 1400 K in 9 ps and then to 100 K, and relaxed it. r²SCAN at 500 eV (PAW, Γ point, dipole correction) then relaxed it for up to 12 steps, towards 0.12 eV/Å. Atoms tagged 0 stayed where the potentials put them, and those tagged 2 moved as one body. The undoped stacks' and crystalline oxides' values were calculated beforehand in the DFT code, with the same PAW files. A threshold shift is the vacuum step of a blank, which is the same stack with a layer of HfO₂, less this stack's.", "check_against_measurements": "This method missed its check: for six elements, differences between mean shifts were 0.32 V off, where 0.25 was allowed and predicting no change gives 0.44. That supports a large change's direction, and not its size. The other quantities are unchecked. No measured shift was compared for Ca. No measured shift was compared for V.", "limits": "There is no silicon channel, gate metal or fixed charge, and the layer was put at the interface by hand. The potentials have no explicit long-range electrostatics. PET-MAD's energies favour large dipoles more than r²SCAN's do, so it probably exaggerates differences between layers. The slab's free faces can set its gap. The melt's height is fixed by an assumed volume for each oxide, which the added thickness mostly repeats.", "note": "This is one small glass. Its step scatters from glass to glass by 0.6 to 1.2 V, depending on the layer, so only the mean of many is a prediction. A state's shares are as the DFT code divides it among the atoms, and another division would give other shares.", "zero_of_the_shifts": "The blank only adds HfO₂ to HfO₂, which should shift nothing, yet its vacuum step lies 0.26 ± 0.05 V from that of the stack with no layer, for an unknown cause. So the zero of these shifts is unsure by about that much, and those from the blank were mostly more negative than the measured ones.", "threshold_shift_of_all_cells_V": {"mean": -0.392, "standard_error": 0.072, "cells": 125, "mean_from_the_stack_with_no_layer": -0.116}, "r2SCAN": {"vacuum_step_hafnia_less_silica_eV": -0.842, "slab_gap_eV": 1.331, "highest_filled_state_shares": {"O": 0.95, "Si": 0.0, "Hf": 0.04, "V": 0.0, "Ca": 0.01}, "lowest_empty_state_shares": {"O": 0.28, "Si": 0.01, "Hf": 0.0, "V": 0.7, "Ca": 0.0}, "threshold_shift_V": -0.983, "largest_force_left_eV_per_angstrom": 1.92, "dopants": {"Ca": {"effective_coordination_number": 5.4, "oxygen_bond_angstrom": 2.356, "share_of_its_oxygens_on_Si": 0.09, "share_of_its_oxygens_on_Hf": 0.73}, "V": {"effective_coordination_number": 3.88, "oxygen_bond_angstrom": 1.724, "share_of_its_oxygens_on_Si": 0.26, "share_of_its_oxygens_on_Hf": 0.48}}, "Si_O_Si_bridges": 44, "oxygens_on_one_Si": 8, "O_O_bonds": 0}, "structure_from_the_learned_potentials": {"cell_angstrom": [10.5, 10.5, 30.0], "elements": "O Si O O O O O O Si Si O O O Si O O O Si O O Si O O O Si Si O Si Si Si Si O O O O O O Si Si O Si O Si O O O O O Si Si O O O Si O O O Si O O Si O Si O O Si Si O O O O O Hf O O O Hf O O O O O O O O O Hf O Hf O O O O O O O Hf O O O O O Hf O Hf O O O Hf O Hf Hf Hf O O O Hf O Hf Hf O O O Hf Hf O Hf O Hf O O Hf O O O Hf O Hf Hf Hf O Hf O O V O Ca V O O O Ca O O O O O O O O V V O V O O O V O", "tags": "1100001100011111010100011011000110001000100101011100010010010101011010002121112222112222121221221112211112122222121211112112212221221111121221111111111111111111111111111", "positions_angstrom": [[9.769, 3.992, 12.372], [0.735, 1.176, 9.526], [7.84, 9.416, 5.937], [8.157, 5.403, 7.727], [1.144, 0.239, 6.184], [3.814, 4.537, 5.924], [6.269, 8.964, 10.979], [6.575, 0.894, 10.043], [5.002, 1.686, 6.46], [2.759, 5.348, 6.887], [5.724, 2.92, 5.714], [2.292, 0.197, 13.926], [4.227, 10.114, 9.786], [5.234, 3.358, 13.837], [7.3, 4.889, 11.664], [6.295, 8.099, 13.792], [7.448, 3.324, 9.235], [8.902, 5.102, 11.588], [1.737, 1.59, 8.306], [3.037, 9.097, 11.929], [8.158, 5.497, 6.099], [0.932, 2.723, 5.986], [3.029, 6.828, 6.306], [9.317, 5.046, 10.026], [9.64, 8.092, 11.922], [9.995, 9.21, 8.99], [9.851, 8.448, 10.376], [10.415, 2.529, 12.141], [6.322, 9.556, 6.503], [4.019, 7.942, 6.921], [8.679, 4.283, 8.777], [5.248, 5.743, 10.3], [9.415, 6.523, 12.161], [1.177, 5.092, 6.786], [6.14, 9.698, 8.121], [0.122, 8.522, 5.941], [1.328, 2.402, 12.946], [4.744, 5.787, 8.783], [5.435, 4.437, 6.168], [9.903, 0.354, 9.039], [5.736, 4.55, 11.312], [5.652, 0.36, 5.843], [0.051, 3.935, 6.564], [4.903, 4.513, 12.696], [9.838, 3.474, 7.958], [5.335, 3.198, 10.462], [8.956, 8.503, 7.977], [1.605, 0.095, 10.387], [3.114, 10.39, 10.892], [6.18, 2.329, 9.386], [4.578, 7.365, 8.358], [5.369, 8.294, 6.089], [9.338, 4.465, 5.61], [6.803, 9.04, 12.572], [8.583, 6.984, 5.699], [2.973, 9.179, 6.831], [0.275, 2.342, 10.546], [1.333, 9.26, 6.788], [5.412, 1.902, 8.005], [3.867, 2.424, 13.982], [9.041, 8.372, 6.355], [6.606, 0.065, 13.053], [1.845, 1.586, 6.686], [8.41, 8.889, 12.506], [5.596, 4.886, 7.73], [2.736, 1.636, 13.18], [5.858, 9.963, 9.722], [3.397, 1.702, 6.277], [0.464, 8.675, 12.681], [3.217, 5.222, 8.47], [0.969, 8.95, 8.344], [6.674, 5.241, 5.469], [6.39, 7.834, 24.104], [5.446, 9.968, 15.926], [10.346, 6.096, 24.478], [9.268, 4.633, 18.529], [7.682, 9.598, 18.954], [9.24, 2.679, 20.871], [2.288, 9.592, 24.525], [5.093, 9.583, 24.474], [2.607, 4.336, 22.701], [10.387, 4.348, 22.514], [6.418, 9.65, 20.551], [6.405, 2.493, 20.326], [2.289, 6.086, 24.519], [7.862, 0.838, 22.713], [6.388, 0.835, 24.101], [7.534, 9.588, 24.531], [10.38, 4.253, 20.261], [10.393, 0.839, 22.517], [6.291, 8.077, 18.466], [10.338, 2.599, 24.468], [2.612, 0.837, 22.71], [8.934, 0.726, 18.825], [5.143, 7.829, 22.516], [7.865, 7.842, 22.72], [2.494, 9.183, 19.091], [3.879, 4.683, 18.898], [6.878, 6.37, 16.58], [5.136, 4.334, 22.508], [2.282, 2.591, 24.52], [3.48, 0.794, 19.16], [5.182, 0.837, 20.36], [1.065, 9.807, 20.396], [2.797, 2.83, 18.976], [10.395, 7.853, 22.525], [2.952, 9.724, 17.262], [7.859, 4.343, 22.708], [3.727, 6.086, 22.991], [7.53, 2.588, 24.519], [8.977, 6.092, 23.004], [1.139, 4.34, 24.098], [6.251, 8.188, 15.838], [5.142, 0.83, 22.513], [1.012, 2.312, 19.753], [5.092, 6.079, 24.47], [5.341, 7.861, 20.288], [8.668, 7.807, 19.199], [10.259, 7.987, 20.385], [7.642, 6.186, 18.365], [5.088, 2.587, 24.467], [9.059, 9.637, 20.88], [3.688, 2.471, 17.227], [1.145, 7.842, 24.108], [1.139, 0.84, 24.102], [4.037, 6.119, 20.942], [3.728, 9.587, 22.996], [7.534, 6.085, 24.529], [8.972, 2.592, 22.994], [6.525, 6.137, 20.307], [10.344, 9.6, 24.488], [3.723, 2.588, 22.99], [3.914, 2.748, 20.746], [8.127, 9.041, 16.798], [4.395, 7.226, 16.21], [4.374, 0.561, 17.156], [3.168, 5.192, 15.139], [6.385, 4.336, 24.096], [10.226, 0.855, 20.356], [8.981, 9.592, 23.008], [2.613, 7.839, 22.713], [5.53, 4.3, 20.302], [1.781, 5.035, 20.605], [9.594, 6.057, 20.873], [2.876, 6.69, 15.626], [3.891, 9.423, 20.785], [5.009, 4.869, 16.769], [7.662, 1.408, 13.472], [6.05, 0.594, 18.422], [1.496, 7.268, 19.6], [0.07, 8.739, 15.437], [7.684, 2.512, 18.353], [6.51, 4.415, 18.48], [1.603, 6.5, 16.771], [10.496, 4.229, 15.978], [3.453, 1.186, 11.788], [9.268, 1.483, 12.615], [5.794, 3.708, 15.242], [6.502, 2.618, 13.034], [2.555, 7.798, 14.21], [9.834, 8.416, 16.819], [1.999, 9.083, 13.314], [1.329, 4.4, 18.333], [2.817, 5.99, 19.682], [3.768, 7.518, 18.978], [9.532, 6.635, 17.028], [7.893, 1.462, 15.039], [0.206, 5.19, 17.201], [0.305, 8.973, 18.125]]}, "structure_after_r2SCAN": {"cell_angstrom": [10.5, 10.5, 30.0], "elements": "O Si O O O O O O Si Si O O O Si O O O Si O O Si O O O Si Si O Si Si Si Si O O O O O O Si Si O Si O Si O O O O O Si Si O O O Si O O O Si O O Si O Si O O Si Si O O O O O Hf O O O Hf O O O O O O O O O Hf O Hf O O O O O O O Hf O O O O O Hf O Hf O O O Hf O Hf Hf Hf O O O Hf O Hf Hf O O O Hf Hf O Hf O Hf O O Hf O O O Hf O Hf Hf Hf O Hf O O V O Ca V O O O Ca O O O O O O O O V V O V O O O V O", "tags": "1100001100011111010100011011000110001000100101011100010010010101011010002121112222112222121221221112211112122222121211112112212221221111121221111111111111111111111111111", "positions_angstrom": [[9.753, 3.962, 12.348], [0.731, 1.182, 9.513], [7.84, 9.416, 5.937], [8.157, 5.403, 7.727], [1.144, 0.239, 6.184], [3.814, 4.537, 5.924], [6.262, 9.019, 10.931], [6.524, 0.915, 10.044], [5.002, 1.686, 6.46], [2.759, 5.348, 6.887], [5.724, 2.92, 5.714], [2.178, 0.352, 13.922], [4.173, 10.065, 9.812], [5.394, 3.232, 13.773], [7.377, 4.983, 11.61], [5.936, 8.234, 13.631], [7.448, 3.324, 9.235], [8.998, 5.135, 11.569], [1.737, 1.59, 8.306], [2.855, 9.175, 12.05], [8.158, 5.497, 6.099], [0.932, 2.723, 5.986], [3.029, 6.828, 6.306], [9.368, 5.043, 9.999], [9.564, 8.04, 11.869], [9.995, 9.21, 8.99], [9.71, 8.411, 10.326], [10.545, 2.588, 12.1], [6.322, 9.556, 6.503], [4.019, 7.942, 6.921], [8.679, 4.283, 8.777], [5.231, 5.755, 10.304], [9.715, 6.475, 12.107], [1.177, 5.092, 6.786], [6.14, 9.698, 8.121], [0.122, 8.522, 5.941], [1.481, 2.578, 12.843], [4.744, 5.787, 8.783], [5.435, 4.437, 6.168], [9.903, 0.354, 9.039], [5.803, 4.597, 11.307], [5.652, 0.36, 5.843], [0.051, 3.935, 6.564], [5.05, 4.456, 12.742], [9.838, 3.474, 7.958], [5.361, 3.239, 10.474], [8.956, 8.503, 7.977], [1.584, 0.127, 10.402], [3.072, 10.367, 10.939], [6.164, 2.35, 9.385], [4.578, 7.365, 8.358], [5.369, 8.294, 6.089], [9.338, 4.465, 5.61], [6.738, 8.964, 12.506], [8.583, 6.984, 5.699], [2.973, 9.179, 6.831], [0.291, 2.384, 10.496], [1.333, 9.26, 6.788], [5.412, 1.902, 8.005], [4.023, 2.324, 13.99], [9.041, 8.372, 6.355], [7.017, -0.07, 13.1], [1.845, 1.586, 6.686], [8.203, 8.387, 12.457], [5.596, 4.886, 7.73], [2.793, 1.683, 13.152], [5.807, 9.99, 9.699], [3.397, 1.702, 6.277], [0.189, 9.066, 12.489], [3.217, 5.222, 8.47], [0.969, 8.95, 8.344], [6.674, 5.241, 5.469], [5.935, 8.414, 23.492], [5.024, 10.418, 15.419], [9.891, 6.676, 23.866], [9.012, 4.991, 17.933], [7.246, 10.218, 18.385], [8.748, 3.207, 20.304], [1.833, 10.172, 23.913], [4.638, 10.163, 23.862], [2.151, 4.917, 22.089], [9.932, 4.928, 21.902], [5.99, 10.217, 20.012], [5.972, 3.007, 19.942], [1.834, 6.666, 23.907], [7.407, 1.418, 22.101], [5.933, 1.415, 23.489], [7.079, 10.168, 23.919], [9.935, 4.746, 19.798], [9.938, 1.419, 21.905], [5.692, 8.889, 17.839], [9.883, 3.179, 23.856], [2.157, 1.417, 22.098], [8.52, 1.312, 18.188], [4.688, 8.409, 21.904], [7.41, 8.422, 22.108], [2.061, 9.804, 18.587], [3.565, 5.252, 18.243], [6.614, 6.819, 16.319], [4.681, 4.914, 21.896], [1.827, 3.171, 23.908], [3.038, 1.365, 18.608], [4.768, 1.434, 19.766], [0.611, 10.429, 19.894], [2.364, 3.428, 18.374], [9.94, 8.433, 21.913], [2.476, 10.298, 16.743], [7.404, 4.923, 22.096], [3.272, 6.666, 22.379], [7.074, 3.168, 23.907], [8.522, 6.672, 22.392], [0.684, 4.92, 23.486], [5.89, 8.679, 15.638], [4.687, 1.41, 21.901], [0.561, 2.91, 19.288], [4.636, 6.659, 23.858], [4.923, 8.452, 19.686], [8.093, 8.372, 18.642], [9.795, 8.554, 19.747], [7.464, 6.493, 18.005], [4.632, 3.167, 23.855], [8.602, 10.222, 20.25], [3.407, 3.041, 16.698], [0.689, 8.422, 23.496], [0.684, 1.421, 23.49], [3.556, 6.654, 20.308], [3.273, 10.167, 22.384], [7.079, 6.665, 23.917], [8.517, 3.172, 22.382], [6.059, 6.706, 19.636], [9.889, 10.18, 23.876], [3.268, 3.168, 22.378], [3.484, 3.34, 20.161], [7.804, 9.51, 16.23], [4.068, 7.468, 15.787], [3.934, 1.103, 16.583], [2.881, 5.281, 14.919], [5.929, 4.916, 23.484], [9.77, 1.443, 19.751], [8.526, 10.172, 22.396], [2.158, 8.42, 22.101], [5.097, 4.79, 19.739], [1.33, 5.414, 19.464], [9.088, 6.588, 20.177], [2.577, 6.786, 15.41], [3.462, 9.96, 20.192], [4.899, 5.161, 16.255], [7.874, 1.388, 13.416], [5.645, 1.19, 17.856], [1.139, 7.877, 19.247], [-0.101, 9.195, 15.063], [7.261, 2.908, 17.287], [6.287, 4.768, 18.041], [1.426, 6.709, 16.704], [9.895, 4.876, 15.156], [3.489, 1.18, 11.778], [9.483, 1.474, 12.621], [5.982, 3.607, 15.192], [6.629, 2.498, 12.912], [1.865, 7.711, 14.007], [9.486, 8.861, 16.369], [1.656, 9.25, 13.349], [0.9, 4.213, 17.127], [2.49, 6.656, 18.953], [3.332, 8.1, 18.328], [9.374, 7.121, 16.63], [8.079, 1.633, 14.988], [-0.148, 5.418, 16.582], [-0.171, 9.467, 17.762]]}, "run_times": ["melt and quench of 2 cells with the learned potential PET-MAD, 64 runs (169 atoms): 3,159 to 12,857 s each on 4 vCPUs (AMD EPYC, Intel Xeon).", "r²SCAN relaxation, 128 runs (169 atoms): 112 to 1,063 s each on 16 vCPUs (AMD EPYC, Intel Xeon).", "HSE06 single point, 4 runs (169 atoms): 953 to 1,256 s each on 16 vCPUs (AMD EPYC, Intel Xeon)."]}